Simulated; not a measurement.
{"formula": "Pd3Cu2Ag", "space_group": "P4/mmm", "property": "electric field gradients and quadrupole couplings", "method": {"name": "r²SCAN", "program": "our DFT code", "known_error": "In our tests on 74 crystals, 83 quadrupole couplings of various elements lay typically 10% from the measured ones, and within 25% four times in five, though small ones can be far off."}, "notes": ["The gradients are for atoms at rest. Vzz is the tensor's principal value of largest size. A coupling is the size of eQVzz/h, for the isotope's tabulated quadrupole moment Q (Stone, IAEA, INDC(NDS)-0833, 2021). A site's number counts its element's sites in the structure's order."], "caution": "Some of these results are doubtful; see the notes after them.", "values": {"sites": {"Pd1": {"Vzz_1e21_V_per_m2": null}, "Pd2": {"Vzz_1e21_V_per_m2": -1.22, "asymmetry": 0.0, "isotope": "105Pd", "quadrupole_coupling_size_MHz": 19.5, "highest_NQR_line_MHz": 5.84}, "Cu": {"Vzz_1e21_V_per_m2": -0.89, "asymmetry": 0.0, "Vzz_axis": "along c", "isotope": "63Cu", "quadrupole_coupling_size_MHz": 4.73, "highest_NQR_line_MHz": 2.37}, "Ag": {"Vzz_1e21_V_per_m2": -1.5, "asymmetry": 0.0}}}, "structure": {"cell": {"a": 2.807, "c": 10.788}, "sites": [["Pd", "1a", 0, 0, 0], ["Pd", "2g", 0, 0, 0.3113], ["Cu", "2h", 0.5, 0.5, 0.1561], ["Ag", "1d", 0.5, 0.5, 0.5]], "relaxed_in": "r²SCAN", "starting_structure": "a calculated one from the Alexandria database"}, "ground_state": {"method": "r²SCAN", "program": "our DFT code", "energy_above_hull_meV_per_atom": 14, "magnetic_order": "none"}, "notes_on_the_results": {"notes": ["In 10²¹ V/m², Vzz comes out as +0.18 (asymmetry 0.00) at Pd1. That isn't given as a value, since it changes much with the k-points.", "By Löwdin's projections, Cu's d orbitals hold 9.77 electrons, and dxy + dx²−y² − (dxz + dyz)/2 − dz² is 0.00, with z along the axis of Vzz. These counts move charge from anions to cations, so they compare only between sites with like neighbours, and to about 0.03 electron. A positive imbalance makes Vzz more positive, but uneven p orbitals, which aren't counted, often outweigh it.", "The gradient at Pd2 is what is left of large parts that cancel. In our repeats of gradients over 0.3 × 10²¹ V/m² that passed our other checks, our DFT code's and VASP's sizes differed by over a quarter at 3 of 36 sites of Pd and 12 of 55 of Pt.", "At Pd2 and Ag, a coarser mesh of k-points may change the gradient by up to a quarter, or by 0.04 × 10²¹ V/m² where it is small."]}, "run_times": {"this_property": ["Our DFT code, r²SCAN single point with electric field gradients (6 atoms, 4,500 k-points): 16 s on 16 vCPUs (AMD EPYC).", "Our DFT code, r²SCAN single point with electric field gradients (6 atoms, 2,048 k-points): 23 s on 4 vCPUs (AMD EPYC).", "Our DFT code, r²SCAN single point (6 atoms, 972 k-points): 20 s on 4 vCPUs (AMD EPYC).", "Together these used 7.1 vCPU-minutes."]}}